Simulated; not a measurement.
{"material": "amorphous HfO₂", "defect": "V in place of Hf", "method": "These results are calculated by density functional theory, in the hybrid HSE06 unless a key names another functional. The film is modelled by 6 periodic cells, with no surface, which were chosen from 12 for a low energy and a wide gap. First the learned potential PET-MAD-S 1.6 quenched them from the melt at about 70 K/ps, with springs to keep hot anions from pairing. r²SCAN then aged each by keeping whichever of over 100 local disturbances lowered it, and r²SCAN+rVV10 relaxed it to zero stress. Plain r²SCAN then relaxed its atoms once more. Each site is a random Hf atom of a cell. The film only relaxes about the defect, and isn't melted or annealed with it, so an impurity that was there during growth may be bonded otherwise. Our plane-wave PAW DFT code relaxed each charge at fixed volume and spin, first in r²SCAN (500 eV) from distorted starts and from the neighbouring charges' structures, and then in HSE06 (450 eV) from the best of those, at Γ. Spin–orbit coupling and zero-point motion are left out. Charged cells have Kumagai and Oba's correction, and vertical levels that of Gake et al., both in our own code, with the film's dielectric constants from perturbation theory in r²SCAN, at Γ in one to three of its cells.", "known_error": "In our tests, mostly on vacancies, H and main-group guests in oxides and nitrides, a site's thermodynamic level in HSE06 moved by 0.05 eV in VASP at the same structures (root mean square), by 0.2 in a cell four times as large, and by 0.2 with 60% more starts, which moved a mean of six sites by 0.1. Most hardly moved, and a few by 1 eV or more. Those starts moved HSE06's vertical levels by 0.4 eV, and formation energies in both HSE06 and r²SCAN by 0.2, apart from two sites in Si₃N₄. Where we compared them, HSE06's gaps of such cells lay from about 1.5 eV under measured ones (SiO₂ and AlN) to about 1 over (Nb₂O₅), so whether a level near an edge is in a real film's gap isn't settled.", "check_against_measurements": "In HSE06, eleven vertical levels in amorphous oxides were 0.9 eV from measured absorption, photoemission and detrapping energies (root mean square), which misses our bar of 0.6, though an absorption also has the attraction that these leave out. The error in a change was 1.2 eV, against 2.1 for predicting none. HSE06's thermodynamic levels in two silicate glasses failed against redox potentials in melts: under 80% of pairs were in order, and changes were worse than predicting none. A melt compensates each charge and these cells don't, and the errors follow the defect's charge, by about 1 eV for each unit.", "definitions": "A level is the Fermi level at which two relaxed charges are equal in energy, whatever barrier lies between them. A vertical level keeps the atoms of its first charge, and has no attraction between electron and hole. Each method's edges are its own highest filled and lowest empty levels of the same cell with nothing added. They can be tail states, and they and the film's own traps can lie on the miscoordinated atoms that a fast quench leaves. U is the level at which a charge gains an electron less that at which it loses one. It is given only at sites where every carrier is on or beside the defect, and the spin on the V changes in both steps with no bond between anions made or broken, so its mean needn't be the difference of the mean levels. A carrier counts as spread if under about half of it lies in a sphere of 15 atoms' volume. So small a cell can't hold a shallow, hydrogen-like state. A state with no unpaired electron is spin-restricted. Each method has its own state of each charge, which is the lowest that it found, except that one with a spread carrier has to be 0.7 eV lower to count, and one with a carrier trapped elsewhere 0.5 eV. Charges that weren't tried can be lower, as the film itself can trap further carriers. A bond is any contact within 0.45 Å of the covalent radii's sum that no third atom bridges at over 80°. Formation energies have the Fermi level at the method's own valence edge, and exchange atoms with bcc V and hcp Hf. They leave out what the glass itself gained, where undoing the defect shows a gain. If the V held all the change, its formal valence would be the charge plus 4. An atom's spin or share is that in its Voronoi cell.", "charges_tried": ["+1", "0", "−1", "−2"], "site": "3 of 6", "place_angstrom": [10.22, 4.42, 2.96], "bonds_of_the_Hf_that_was_there_in_r2scan": "O at 2.01, O at 2.05, O at 2.12, O at 2.13, O at 2.14, O at 2.27 Å", "the_host_cells_atoms_by_number_of_bonds_in_r2scan": {"Hf": {"5": 1, "6": 13, "7": 21, "8": 1}, "O": {"2": 1, "3": 49, "4": 21, "5": 1}}, "structure_before_relaxing_made_from_the_r2scan_host": {"lattice_angstrom": [[10.938, -0.028, -0.03], [-0.025, 11.198, -0.152], [-0.032, -0.155, 10.97]], "positions_angstrom": {"Hf1": [6.68, 6.66, 3.52], "Hf2": [5.98, 1.16, 1.39], "Hf3": [10.53, 9.28, 6.73], "Hf4": [8.79, 0.35, 9.76], "Hf5": [5.12, 8.15, 1.07], "Hf6": [5.06, 5.29, 9.14], "Hf7": [2.03, 9.23, 1.51], "Hf8": [10.78, 1.2, 7.3], "Hf9": [0.88, 11.02, 4.26], "Hf10": [2.1, 4.07, 8.31], "Hf11": [7.64, 8.37, 9.2], "Hf12": [6.44, 10.15, 6.79], "Hf13": [2.28, 2.23, 1.56], "Hf14": [10.41, 8.07, 0.11], "Hf15": [1.04, 5.84, 5.53], "Hf16": [5.57, 2.1, 8.78], "Hf17": [10.15, 6.3, 8.27], "Hf18": [4.31, 5.18, 5.21], "Hf19": [4.87, 4.41, 1.29], "Hf20": [6.79, 6.37, 6.71], "Hf21": [9.7, 7.99, 3.35], "Hf22": [2.2, 5.89, 10.92], "Hf23": [1.15, -0.02, 10.28], "Hf24": [4.48, 10.11, 9.85], "Hf25": [7.17, 3.62, 3.73], "Hf26": [3.73, 8.35, 4.34], "Hf27": [1.99, 2.65, 5.27], "Hf28": [8.8, 1.16, 4.87], "Hf29": [8.14, 5.59, 0.51], "Hf30": [3.17, 10.43, 6.83], "Hf31": [6.45, 10.24, 3.34], "Hf32": [9.12, 10.87, 1.59], "Hf33": [5.0, 1.33, 5.14], "Hf34": [8.44, 3.49, 8.12], "Hf35": [10.64, 3.07, 10.77], "O36": [4.13, 3.11, 4.81], "O37": [10.12, 0.3, 3.44], "O38": [2.72, 10.81, 8.86], "O39": [5.93, 8.7, 10.24], "O40": [3.45, 8.84, 10.97], "O41": [2.77, 8.72, 6.07], "O42": [6.44, 3.84, 8.11], "O43": [6.55, 6.6, 8.76], "O44": [6.88, 2.2, 5.1], "O45": [9.47, 10.98, 6.2], "O46": [2.85, 4.48, 1.15], "O47": [9.28, 4.02, 1.08], "O48": [10.67, 6.25, 3.95], "O49": [9.57, 6.83, 1.56], "O50": [7.49, 10.39, 8.51], "O51": [5.23, 0.78, 10.31], "O52": [7.72, 0.53, 11.42], "O53": [2.3, 9.81, 3.5], "O54": [0.19, 7.32, 6.65], "O55": [2.79, 6.46, 4.64], "O56": [10.61, 10.83, 8.56], "O57": [3.47, 7.97, 2.3], "O58": [5.57, 10.28, 1.34], "O59": [8.95, 9.64, -0.3], "O60": [5.37, 0.91, 7.2], "O61": [8.14, 7.46, 4.57], "O62": [7.1, 8.33, 7.02], "O63": [10.7, 9.17, 4.68], "O64": [1.09, 4.36, 10.06], "O65": [9.1, 3.02, 3.86], "O66": [0.47, 6.8, 9.77], "O67": [8.19, 9.33, 2.62], "O68": [4.89, 10.07, 5.2], "O69": [5.29, 7.09, 5.11], "O70": [1.27, 7.32, 1.15], "O71": [0.41, 4.92, 7.39], "O72": [1.51, 1.97, 10.61], "O73": [8.54, 5.43, 7.22], "O74": [4.37, 6.29, 0.14], "O75": [7.69, 0.67, 2.88], "O76": [10.01, 2.09, 9.04], "O77": [4.01, 3.38, 8.98], "O78": [9.32, 4.5, 9.63], "O79": [0.77, 4.07, 4.46], "O80": [5.13, 5.16, 3.13], "O81": [9.46, 8.28, 8.15], "O82": [4.26, 2.41, 1.27], "O83": [7.54, 1.86, 9.11], "O84": [6.68, 6.8, 1.4], "O85": [0.9, 9.48, -0.3], "O86": [7.26, 10.9, 5.1], "O87": [6.61, 5.03, 5.09], "O88": [9.15, 2.34, 6.62], "O89": [2.61, 4.49, 6.27], "O90": [5.66, 8.41, 3.12], "O91": [1.95, 1.58, 3.46], "O92": [3.05, 0.81, 5.67], "O93": [2.23, 11.33, 0.97], "O94": [5.2, 0.71, 3.31], "O95": [0.23, 1.56, 5.35], "O96": [3.02, 5.78, 8.99], "O97": [1.09, 10.68, 6.47], "O98": [4.92, 5.58, 7.08], "O99": [10.31, 0.84, 0.31], "O100": [0.56, 3.38, 1.78], "O101": [10.72, 9.29, 1.93], "O102": [6.3, 4.62, -0.23], "O103": [8.11, 5.24, 2.87], "O104": [4.79, 9.66, 7.92], "O105": [6.48, 3.09, 1.97], "O106": [8.74, 6.89, 10.13], "O107": [1.59, 2.31, 7.4], "V108": [10.22, 4.42, 2.96]}}, "gap_in_hse06_ev": 5.76, "gap_in_r2scan_ev": 4.62, "levels": [{"charges": "+1/0", "above_valence_edge_in_hse06_ev": 1.75, "below_conduction_edge_in_hse06_ev": 4.01, "above_valence_edge_in_r2scan_ev": 1.49}, {"charges": "0/−1", "above_valence_edge_in_hse06_ev": 2.88, "below_conduction_edge_in_hse06_ev": 2.88, "above_valence_edge_in_r2scan_ev": 2.43}, {"charges": "−1/−2", "above_valence_edge_in_hse06_ev": 4.75, "below_conduction_edge_in_hse06_ev": 1.0, "above_valence_edge_in_r2scan_ev": 3.95}], "vertical_levels": [{"from_charge": "+1", "to_charge": "0", "above_valence_edge_in_hse06_ev": 2.81, "below_conduction_edge_in_hse06_ev": 2.95}, {"from_charge": "0", "to_charge": "+1", "above_valence_edge_in_hse06_ev": 0.75, "below_conduction_edge_in_hse06_ev": 5.01}, {"from_charge": "0", "to_charge": "−1", "above_valence_edge_in_hse06_ev": 4.27, "below_conduction_edge_in_hse06_ev": 1.48}, {"from_charge": "−1", "to_charge": "0", "above_valence_edge_in_hse06_ev": 1.62, "below_conduction_edge_in_hse06_ev": 4.14}, {"from_charge": "−1", "to_charge": "−2", "above_valence_edge_in_hse06_ev": 5.75, "below_conduction_edge_in_hse06_ev": 0.0}, {"from_charge": "−2", "to_charge": "−1", "above_valence_edge_in_hse06_ev": 3.28, "below_conduction_edge_in_hse06_ev": 2.47}], "u_by_charge_in_hse06_ev": {"0": 1.13, "−1": 1.87}, "gained_by_the_glass_itself_in_hse06_ev": 0.12, "gained_by_the_glass_itself_in_r2scan_ev": 0.08, "states_in_hse06": [{"charge": "+1", "unpaired_electrons": 0, "lowest_of_the_charges_tried_at_fermi_levels": "below 1.75 eV", "formation_energy_in_r2scan_ev": 2.47, "correction_included_in_hse06_ev": -0.08, "bonds_of_the_added_V": "O at 1.73, O at 1.79, O at 1.81, O at 1.81, O at 1.96 Å", "unpaired_electrons_tried_in_either_method": [0], "starts": {"HSE06": 1, "r²SCAN": 7}, "largest_force_ev_per_angstrom": 0.026, "relaxed_positions_of_atoms_that_moved_over_0.15_angstrom": {"Hf6": [4.9, 5.21, 9.13], "Hf13": [2.3, 2.07, 1.66], "Hf16": [5.53, 2.2, 8.9], "Hf17": [10.25, 6.44, 8.15], "Hf19": [4.73, 4.34, 1.29], "Hf20": [6.78, 6.21, 6.85], "Hf27": [2.13, 2.53, 5.33], "Hf29": [8.37, 5.71, 0.72], "Hf33": [5.19, 1.35, 5.26], "Hf34": [8.43, 3.44, 8.28], "Hf35": [10.62, 3.0, 10.94], "O43": [6.47, 6.48, 8.91], "O44": [7.02, 2.32, 5.02], "O46": [2.69, 4.37, 1.22], "O47": [10.12, 4.72, 1.39], "O48": [10.61, 5.96, 3.8], "O49": [9.42, 7.19, 1.52], "O62": [7.07, 8.19, 7.1], "O64": [0.92, 4.3, 10.02], "O65": [9.26, 3.2, 3.74], "O73": [8.59, 5.42, 7.49], "O77": [3.88, 3.33, 8.51], "O78": [8.85, 4.08, 10.24], "O79": [0.96, 3.99, 4.23], "O80": [5.21, 5.03, 3.18], "O82": [4.24, 2.35, 1.49], "O84": [6.6, 6.65, 1.28], "O86": [7.19, 11.03, 5.16], "O91": [2.04, 1.44, 3.56], "O92": [3.22, 0.84, 5.78], "O100": [0.38, 2.91, 2.05], "O102": [5.55, 3.93, -0.51], "O105": [6.56, 3.14, 1.84], "O106": [8.86, 6.82, 10.05], "V108": [10.53, 4.14, 3.06]}}, {"charge": "0", "unpaired_electrons": 1, "carriers": "on or beside the defect", "lowest_of_the_charges_tried_at_fermi_levels": "above 1.75 eV and below 2.88 eV", "formation_energy_in_r2scan_ev": 3.97, "bonds_of_the_added_V": "O at 1.77, O at 1.87, O at 1.87, O at 1.89, O at 2.11 Å", "atoms_with_most_spin": [{"atom": "V108", "spin": 0.98}], "unpaired_electrons_tried_in_either_method": [1], "starts": {"HSE06": 1, "r²SCAN": 8}, "largest_force_ev_per_angstrom": 0.026, "relaxed_positions_of_atoms_that_moved_over_0.15_angstrom": {"Hf6": [4.91, 5.22, 9.12], "Hf13": [2.26, 2.08, 1.65], "Hf16": [5.52, 2.2, 8.9], "Hf17": [10.25, 6.44, 8.14], "Hf19": [4.73, 4.34, 1.29], "Hf20": [6.78, 6.24, 6.81], "Hf29": [8.39, 5.69, 0.71], "Hf33": [5.16, 1.35, 5.25], "Hf35": [10.62, 3.02, 10.93], "O43": [6.47, 6.49, 8.89], "O44": [6.98, 2.31, 5.04], "O46": [2.69, 4.39, 1.2], "O47": [10.1, 4.71, 1.31], "O48": [10.64, 6.08, 3.84], "O49": [9.4, 7.21, 1.52], "O64": [0.93, 4.31, 10.0], "O65": [9.2, 3.14, 3.77], "O73": [8.58, 5.43, 7.46], "O77": [3.88, 3.33, 8.51], "O78": [8.84, 4.09, 10.19], "O79": [0.98, 4.03, 4.29], "O82": [4.23, 2.36, 1.49], "O84": [6.59, 6.65, 1.29], "O91": [2.03, 1.44, 3.55], "O92": [3.2, 0.85, 5.78], "O100": [0.38, 2.9, 1.98], "O102": [5.55, 3.94, -0.52], "O106": [8.86, 6.82, 10.05], "V108": [10.49, 4.12, 3.06]}}, {"charge": "−1", "unpaired_electrons": 2, "carriers": "on or beside the defect", "lowest_of_the_charges_tried_at_fermi_levels": "above 2.88 eV and below 4.75 eV", "formation_energy_in_r2scan_ev": 6.39, "correction_included_in_hse06_ev": 0.25, "bonds_of_the_added_V": "O at 1.93, O at 1.94, O at 1.99, O at 2.06, O at 2.15, O at 2.49 Å", "atoms_with_most_spin": [{"atom": "V108", "spin": 1.85}], "other_minima": [{"uncorrected_energy_over_this_in_hse06_ev": 0.19, "unpaired_electrons": 2}], "unpaired_electrons_tried_in_either_method": [0, 2], "starts": {"HSE06": 3, "r²SCAN": 14}, "largest_force_ev_per_angstrom": 0.024, "relaxed_positions_of_atoms_that_moved_over_0.15_angstrom": {"Hf6": [4.92, 5.21, 9.11], "Hf13": [2.19, 2.11, 1.63], "Hf16": [5.5, 2.18, 8.89], "Hf17": [10.25, 6.44, 8.14], "Hf19": [4.71, 4.32, 1.3], "Hf22": [2.06, 5.8, 10.93], "Hf29": [8.43, 5.68, 0.69], "Hf35": [10.62, 3.03, 10.92], "O43": [6.47, 6.49, 8.86], "O46": [2.66, 4.37, 1.2], "O47": [10.23, 4.84, 1.17], "O49": [9.37, 7.25, 1.53], "O64": [0.94, 4.3, 9.96], "O71": [0.36, 4.98, 7.26], "O73": [8.57, 5.42, 7.46], "O74": [4.26, 6.19, 0.18], "O77": [3.88, 3.33, 8.48], "O78": [8.78, 4.05, 10.19], "O79": [0.95, 4.08, 4.31], "O82": [4.19, 2.35, 1.48], "O83": [7.48, 1.73, 8.98], "O84": [6.61, 6.62, 1.29], "O91": [2.0, 1.47, 3.54], "O100": [0.3, 2.82, 1.89], "O102": [5.53, 3.92, -0.52], "O106": [8.86, 6.81, 10.04], "V108": [10.44, 4.3, 3.02]}}, {"charge": "−2", "unpaired_electrons": 3, "carriers": "on or beside the defect", "lowest_of_the_charges_tried_at_fermi_levels": "above 4.75 eV", "formation_energy_in_r2scan_ev": 10.34, "correction_included_in_hse06_ev": 0.73, "bonds_of_the_added_V": "O at 2.02, O at 2.04, O at 2.09, O at 2.23, O at 2.31 Å", "atoms_with_most_spin": [{"atom": "V108", "spin": 2.71}], "unpaired_electrons_tried_in_either_method": [1, 3], "starts": {"HSE06": 2, "r²SCAN": 14}, "largest_force_ev_per_angstrom": 0.029, "relaxed_positions_of_atoms_that_moved_over_0.15_angstrom": {"Hf25": [7.36, 3.65, 3.68], "O47": [9.38, 4.13, 1.03], "O49": [9.46, 6.98, 1.57], "O78": [9.42, 4.49, 9.51], "O79": [0.96, 4.09, 4.47], "O80": [4.96, 5.31, 3.09], "O92": [3.16, 0.86, 5.77], "O100": [0.55, 3.07, 1.7], "O103": [7.87, 5.31, 2.69], "V108": [10.52, 4.27, 2.94]}}]}